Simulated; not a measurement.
{"film": "amorphous In–Ga–Zn oxide (In:Ga:Zn = 1:4:1)", "defect": "one added H", "method": "Plane-wave PAW DFT in VASP 6.6.1, with the potentials In_d, Ga_d_GW, Zn, O and H, at 450 eV, in a periodic amorphous cell of about 72 metal atoms, made self-consistent at the one k-point (¼, ¼, ¼). Each run begins with a rough one in PBEsol, which in a charged cell gives a BRMIX warning, as it starts from neutral atoms. Every run is a single point at a structure that r²SCAN relaxed in our DFT code, in a cell that a learned potential had quenched. A defect's structure is a minimum from a search about one site. It needn't be the lowest there, nor its charge the stable one. The cell has one defect for about 100 O, and a uniform background cancels any charge. Its O are matched to the perfect film's by the least movement, which also names any vacant site, and a distance from the defect is from the nearest of that site and its H. r²SCAN and LAK are meta-GGAs, and HSE06 is a screened hybrid. A quadrupole coupling, as NMR sees it, is C_Q = eQV_zz/h, where V_zz is the largest principal value in size of the electric field gradient at the nucleus, with the atoms at rest and no spin. η is that tensor's asymmetry, from 0 to 1, and near 1 the sign of C_Q means little. Q is 2.85783 for ²H, −25.58 for ¹⁷O, 772 for ¹¹⁵In, 107 for ⁷¹Ga and 122 for ⁶⁷Zn, in mb (Pyykkö, Mol. Phys. 116, 1328, 2018), the last good to 8%. The cores are frozen, so their polarisation is left out. The atoms described are any H, any hydroxyl's O, the nearest metal to any H on metal and, where electrons are trapped, the nearby metal or pair of metals whose spheres gain most s electrons in r²SCAN. Beside an H, those must also match the metals that hold the electrons in our DFT code. If that leaves no O or no metal, the most changed one is added, which is that within 4 Å whose 1s level the defect moves most, up or down. In, Ga and Zn count as bonded to O within 2.65, 2.35 and 2.5 Å, and to H within 2.45, 2.2 and 2.25, and H to O within 1.3.", "film's_making": "The film is modelled by 8 cubic, periodic and stoichiometric cells of 174 atoms, with no surface and no hydrogen of their own. A learned potential cooled each from a melt, at 10 K/ps from 1,900 to 700 K, at no pressure. r²SCAN relaxed the cells to zero pressure, though a cube keeps a shear stress of about 1 GPa, and aged them: it put a vacancy (neutral, and +2) or a proton at each O, or a hydride beside each metal atom, relaxed, undid that and relaxed again, and kept any form that was over 0.04 eV lower with no O–O or metal–metal bond. A wider search can still find lower ones. A sputtered or ALD film isn't made so, and its structure may differ.", "known_errors": "Against PySCF's r²SCAN with all electrons in 11 small molecules, the gradients at In, Ga and Zn were on average 10 to 12% too small with the usual potentials, and 2 to 4% with semicore ones, which free the next s and p shells. With either they were about 4% too small at O, and 3% too large at H. In four cells of amorphous InGaZnO₄, semicore potentials raised In's by 10%, Ga's by 9% and Zn's by 4%. No value here is corrected for that. In five defects' cells with the usual potentials, a cutoff of 600 eV or four k-points moved an element's in r²SCAN by under 1% on average. No larger cell was tried, and no second code has repeated a film.", "lab_check": "Against seven measured couplings of Zn, Ga and O in crystalline oxides and hydroxides, r²SCAN's median miss was 20%, which misses our bar of 15%, LAK's 20% and HSE06's 18%. r²SCAN's were 20 to 26% too small at three Ga, 43% at the one Zn, and up to 17% too large at three O. With semicore potentials, which we tried afterwards, its median miss was 18%. We found none at In or H, or in a film.", "series": "Quadrupole couplings: added H atoms in amorphous In–Ga–Zn oxide (In:Ga:Zn = 1:4:1)", "cell": {"name": "cell 1, site 78", "atoms_with_no_defect": "In12 Ga48 Zn12 O102", "side_Å": 12.91, "film's_density_g/cm³": 5.53}, "charge": "+1", "hydrogen_is": "a hydroxyl", "atoms_within_4_Å_of_the_defect_or_described_below,_by_their_numbers_in_this_cell,_xyz_in_Å": "H 174: 0.00 0.00 0.00; O 90: 0.24 -0.55 -0.76; O 78: 0.23 -0.29 2.42; Ga 46: 0.61 0.48 -2.36; Zn 65: 2.00 -1.47 -0.30; O 143: -2.41 0.48 0.79; In 11: -1.85 -1.06 2.06; O 144: 2.81 0.97 0.46; O 84: 0.47 2.57 1.71; O 166: -1.40 -2.75 0.98; O 102: 1.70 -2.49 1.39; O 109: -0.11 2.12 -2.58; Ga 17: -0.07 1.43 3.03; In 0: -1.74 -2.64 -1.12; O 148: 2.44 0.43 -2.33; Ga 51: -3.43 0.16 -0.73; Ga 28: 2.16 2.66 1.04; Ga 39: 1.63 -1.41 2.91; O 161: 0.09 -0.72 -3.63; O 146: -3.01 1.58 -1.78; O 103: 2.13 3.12 -0.77; O 112: 0.05 -3.53 -1.67; O 96: -3.24 -1.33 -1.72; O 142: 2.41 -2.33 -2.11; Zn 68: -2.33 3.14 -0.83", "nuclei": [{"nucleus": "²H of atom 174", "is": "a hydroxyl's H", "neighbours_(and_how_many_O_each_metal_has)": "nearest O at 0.970 and 2.44 Å; its O has Ga at 1.94 Å (4 O), Zn at 2.04 Å (4 O)", "C_Q_MHz": {"r²SCAN": 0.289, "LAK": 0.289, "HSE06": 0.29}, "η": {"r²SCAN": 0.03, "LAK": 0.03, "HSE06": 0.03}}, {"nucleus": "¹⁷O of atom 90", "is": "a hydroxyl's O", "neighbours_(and_how_many_O_each_metal_has)": "Ga at 1.94 Å (4 O), Zn at 2.04 Å (4 O); H at 0.970 Å", "from_the_defect_Å": 0.97, "in_the_perfect_film": "Ga at 1.87 Å (4 O), Zn at 1.92 Å (4 O), In at 2.21 Å (6 O)", "moved_from_there_Å": 0.56, "in_the_perfect_film_in_r²SCAN": {"C_Q_MHz": 4.65, "η": 0.47}, "C_Q_MHz": {"r²SCAN": -5.97, "LAK": -6.14, "HSE06": -6.04}, "η": {"r²SCAN": 0.57, "LAK": 0.52, "HSE06": 0.58}}, {"nucleus": "⁷¹Ga of atom 46", "is": "the most changed metal within 4 Å", "neighbours": "O at 1.80, 1.82, 1.83 and 1.94 Å; nearest metal Ga at 3.13 Å", "from_the_defect_Å": 2.49, "in_the_perfect_film": "O at 1.83, 1.85, 1.86 and 1.87 Å; nearest metal Zn at 3.03 Å", "moved_from_there_Å": 0.19, "in_the_perfect_film_in_r²SCAN": {"C_Q_MHz": -11.0, "η": 0.26}, "C_Q_MHz": {"r²SCAN": 17.7, "LAK": 18.0, "HSE06": 18.6}, "η": {"r²SCAN": 0.43, "LAK": 0.44, "HSE06": 0.46}}], "other_atoms_within_4_Å": {"columns": "the atom (and its neighbours), its distance from the defect in Å, C_Q in MHz in the perfect film in r²SCAN, the same here in r²SCAN, LAK and HSE06, and η here in r²SCAN", "rows": ["O 78 (InGa2) 2.44 5.82 5.12 4.79 5.32 0.17", "Zn 65 (4 O) 2.50 33.5 22.9 23.4 23.0 0.25", "O 143 (In2Ga) 2.58 5.09 4.30 3.94 4.48 0.19", "In 11 (5 O) 2.97 197 223 223 235 0.59", "O 144 (Ga3) 3.01 4.15 2.60 2.41 2.74 0.94", "O 84 (InGa2) 3.12 5.58 5.41 5.02 5.65 0.51", "O 166 (In2Ga) 3.23 5.91 6.38 5.98 6.57 0.32", "O 102 (Ga2Zn) 3.32 6.57 6.51 6.14 6.67 0.65", "O 109 (Ga2Zn) 3.34 4.77 4.42 -4.16 -4.57 1.00", "Ga 17 (4 O) 3.35 19.6 19.7 19.6 20.3 0.09", "In 0 (5 O, was 6 O) 3.35 -197 341 338 359 0.62", "O 148 (InGa2) 3.40 4.80 4.41 4.05 4.61 0.47", "Ga 51 (4 O) 3.51 18.4 16.3 16.2 16.7 0.33", "Ga 28 (4 O) 3.58 18.5 19.4 19.6 20.0 0.38", "Ga 39 (4 O) 3.62 -7.4 -5.7 -5.7 -5.8 0.24", "O 161 (Ga2Zn) 3.70 4.47 4.90 4.46 5.14 0.29", "O 146 (Ga2Zn) 3.84 5.69 5.74 5.43 5.87 0.34", "O 103 (Ga3) 3.86 4.60 4.89 4.63 5.06 0.26", "O 112 (InGaZn, was InGaZn2) 3.90 -3.11 5.34 5.02 5.52 0.51", "O 96 (InGa2) 3.91 5.64 6.04 5.65 6.27 0.40", "O 142 (InGaZn2) 3.96 -1.11 -1.39 -1.32 -1.46 0.66", "Zn 68 (4 O) 3.99 34.8 32.9 33.6 -33.9 0.98"]}, "run_times": ["r²SCAN ground state, with core levels and field gradients, in VASP, 2 runs (174 to 175 atoms): 453 to 884 s each on 16 vCPUs (AMD EPYC).", "LAK ground state, with core levels and field gradients, in VASP (175 atoms): 1,058 s on 16 vCPUs (AMD EPYC).", "HSE06 ground state, with core levels and field gradients, in VASP (175 atoms): 3,338 s on 16 vCPUs (Intel Xeon)."]}